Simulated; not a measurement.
{"formula": "RbH2PO3", "space_group": "P2_1/c", "property": "point defect", "of": {"defect": "interstitial H"}, "method": {"name": "r²SCAN supercell at one k-point, searched from several starting structures in PBEsol, corrected for its size, and set against HSE06's band edges", "program": "VASP 6.6.1, with our DFT code for the band edges and the permittivity, and pydefect 0.10.1 for the correction", "known_error": "Hydrogen's levels were 0.07 eV from measured ones on average in eight semiconductors, though in wide gaps it came out deep where a shallow state is also seen; formation energies were 0.5 eV off for Schottky and Frenkel pairs, nearly all in halides, and a like calculation of neutral oxygen vacancies was 0.8 eV off."}, "notes": ["Only its likeliest places were calculated, so a lower one may have been missed. Only the nearest neighbours are listed, so longer bonds may be left out. HSE06 often makes so wide a gap too narrow, by a few tenths of an eV or, in the widest, by over 2 eV, so levels may lie further from one edge or both than is given, and one just inside the true gap may be missed. The edges' error also passes into the formation energies of charged states, and of those with a shallow or localised carrier.", "The remaining notes are on the crystal's structure and ground state.", "The gap in r²SCAN is typically 20 to 30% too narrow, by our tests."], "structure": {"cell": {"a": 7.547, "b": 8.695, "c": 12.535, "beta": 102.59}, "sites": [["Rb", "4e", 0.0531, 0.0192, 0.2305], ["Rb", "4e", 0.3992, 0.2408, 0.4875], ["H", "4e", 0.1945, 0.5906, 0.0187], ["H", "4e", 0.2676, 0.5916, 0.5487], ["H", "4e", 0.2357, 0.1505, 0.6931], ["H", "4e", 0.3704, 0.6384, 0.2444], ["P", "4e", 0.0719, 0.715, 0.0027], ["P", "4e", 0.4738, 0.5022, 0.2529], ["O", "4e", -0.0008, 0.7368, 0.1036], ["O", "4e", 0.062, 0.1891, 0.604], ["O", "4e", 0.1943, 0.6436, 0.4815], ["O", "4e", 0.3297, 0.1291, 0.7612], ["O", "4e", 0.395, 0.0052, 0.1374], ["O", "4e", 0.4497, 0.5149, 0.847]], "relaxed_in": "r²SCAN", "starting_structure": "a measured one from the Crystallography Open Database"}, "values": {"host_band_gap_eV": 8.1, "stable_charges": [1, -1], "transition_levels": [{"charges": "+1/-1", "above_valence_band_eV": 4.02, "below_conduction_band_eV": 4.08}], "formation_energy_with_fermi_level_at_valence_band_top_eV": {"+1": -2.74, "0": 1.89, "-1": 5.3}, "formation_energy_with_fermi_level_in_mid_gap_eV": 1.25, "growth_for_these_energies": {"chemical_potentials_from_elements_at_0_K_eV": {"H": -0.02}, "in_equilibrium_with": ["solid PH₃ from our own calculations", "solid Rb₂HPO₃ (structure by analogy)", "solid RbH₂PO₄ from the Materials Project", "solid RbPO₃ from the Materials Project"]}}, "ground_state": {"method": "r²SCAN", "program": "our DFT code", "energy_above_hull_meV_per_atom": 4, "magnetic_order": "none"}, "notes_on_the_results": {"notes": ["Charges from +1 to −1 were calculated, in a supercell of 112 atoms whose images lie 11.5 Å apart. There, at one mean-value k-point, away from Γ, VASP relaxed about 16 defect structures with PBEsol, and then, with r²SCAN, the best at each charge that the defect held. A relaxation stops, often at its first step in the second functional, once it is predicted to gain under 4 meV more in the first or 8 meV in the second, and that gain is counted. One that runs out of steps may have up to 50 meV left. The size correction (after Kumagai and Oba) uses a static permittivity of 4.7 to 5.6 by axis.", "Aligned by the mean electrostatic potential, HSE06's valence-band top lies 0.77 eV below r²SCAN's, and its conduction-band bottom 0.25 eV above r²SCAN's, whose gap is 7.08 eV with the supercell's settings. Unless it is said below, a deep level stays put while those edges move, so its depth changes by that edge's shift.", "The level (+1/−1) takes more than one electron at once (negative U), and there the charge 0 lies 0.61 eV higher.", "At a charge of +1, it has 1 O at 1.02 Å, and one O atom has moved 1.0 Å towards it. At a charge of −1, it has 1 H at 0.75 Å, and one H atom has moved 2.6 Å towards it.", "By these energies the crystal can't form from H₂ and O₂ at 1000 K and 1 bar (−0.71 eV for H and −1.10 eV for O), so, of the growths that its competing phases allow, the one that needs the least of those gases is taken, whether or not it is the best. These energies put the crystal 4 meV per atom above its competing phases of other formulas, which is within the functional's error, so it is taken as level with them, which narrows the chemical potentials' range or fixes them. From H₂ gas at 1000 K and 1 bar, whatever else that would form, H⁺ costs −2.05 eV with the Fermi level at the valence-band top.", "Steam and hydrogen's other gaseous compounds are counted only as solids at 0 K, so in a crystal that hydrogen reduces easily the true formation energy is higher. With the Fermi level less than 2.74 eV above the valence-band top, or less than 2.80 eV below the conduction-band bottom, its energy is below zero, so it would form until it had pushed the Fermi level back.", "At −1 the search also started from H₂, which this H may form by taking one of the host's protons. Where that left a charge with several likely forms, r²SCAN relaxed each, and chose among them. A lower form that none of the starts leads to isn't ruled out."]}, "run_times": {"this_property": ["Our DFT code, r²SCAN single point (56 atoms, 12 k-points): 10 s on 16 vCPUs (AMD EPYC).", "Our DFT code, HSE06 single point with band energies (56 atoms, 12 k-points, bands at 2 k-points): 3.8 min on 32 vCPUs (AMD EPYC).", "Our DFT code, r²SCAN single point with band energies (56 atoms, 24 k-points, bands at 4 k-points): 12 s on 16 vCPUs (AMD EPYC).", "Our DFT code, r²SCAN DFPT Γ-point phonons, permittivity and Born charges with their ground state (56 atoms, 12 k-points, further k-points of its own for the field's response): 2.8 min on 16 vCPUs (AMD EPYC).", "pydefect, finite-size charge corrections, 20 runs: 2 to 9 s each on 4 vCPUs, summing to 64 s.", "Its runs, timed or not, include those on the perfect crystal, and any on an element, but not those behind its hull of competing phases."]}}